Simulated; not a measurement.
{"subject": "A step of wet etching: the Si–H bond of Si(GeH₃)(OH)₂–H, attacked in water by HF, with 3 further water molecules", "context": "The cluster is a free molecule that stands for one site of SiGe, with no lattice to hold it. The etchant is met in dilute HF. Clusters and etchants are crossed systematically, so this needn't be a workable etch, and one step's rate isn't a film's etch rate.", "cluster_smiles": "O[Si:1](O)([GeH3])[H:2]", "etchant_smiles": "[FH:3]", "numbered_atoms": "1 is the centre, 2 leaves it, and 3 or an atom like it attacks. Protons on N, O, S and halogens are free to move, so the names are of the starting forms.", "total_charge": 0, "method": {"search": "A learned potential (OrbMol-v2), with a correction for the solvent that we fitted to DFT, searched at random for the complexes, intermediates and saddles, with protons passing directly or by way of the other molecules. It kept only paths on which the named etchant breaks the named bond, though a water may bind the centre too, and which leave the cluster's other bonds whole. So an attack by another of the molecules, on another bond or on a capping group may be faster. Most of that search ran on a quicker network that we taught to copy the potential, which then refined the lowest. All structures are closed shells, so no path by way of radicals, or of the solid's own electrons and holes, was searched.", "structures_and_vibrations": "B3LYP-D4 in PySCF, in a C-PCM continuum of water with SMD's radii (but at least 2 Å for metals), then converged the lowest candidates, followed each saddle downhill to both its ends by relaxations in short steps, and gave the vibrations, by differences of its forces. Its basis is def2-SVP on H to F, and def2-TZVP on heavier atoms without the main groups' f functions, with diffuse functions on N, chalcogens and halogens. Every structure, vibration and energy here is from DFT or beyond. ", "energies": "Final energies are single points by PySCF, in the def2-TZVPD basis with density fitting, in SMD's continuum of water at 25 °C, with SMD18's radii for Br and I and at least 2 Å for each metal. Elements past Kr have def2's scalar-relativistic core potentials, and there is no other relativity, no spin–orbit coupling and no counterpoise correction. The second continuum is C-PCM, with 1.2 times the van der Waals radii (1.32 Å for H, and at least 2.4 Å for metals) and no surface tensions. The values in a vacuum are on the same structures. There most ions with two or more negative charges don't bind their last electrons, which only the basis holds in. CCSD(T) is a composite estimate of its basis limit in a vacuum, with ωB97M-V's solvation energy added: Hartree–Fock in quadruple zeta, MP2's correlation extrapolated from triple and quadruple zeta (both by PySCF), and Psi4's DLPNO-CCSD(T) less its local MP2 in triple zeta, with its normal cut-offs, but for a tight one on pairs and looser ones on triples. The bases are jun-cc-pV(n+d)Z for H, B to F and Al to Cl, cc-pwCVnZ for the d block, and aug-cc-pwCVnZ less its highest diffuse shell for the heavier p block, with core potentials from Cu on. The d block's outer cores and the heavier p block's d shells are correlated, and other cores are frozen. On 14 small reactions of ours, the local approximation was 0.014 eV (0.6% of their mean size) from canonical CCSD(T) on average, and at most 0.04 eV (3%), and bound every complex a little too weakly.", "charges_and_bond_orders": "Charges, Wiberg's bond orders (both in intrinsic atomic orbitals) and frontier levels are ωB97M-V's in SMD. Atoms are numbered by their lines in that point's own structure, and angles are in degrees.", "free_energies": "A free energy adds to each method's energy the zero-point and thermal terms of a rigid rotor and harmonic oscillator, with Grimme's free-rotor entropy for soft modes, at 1 mol/L. Each state is the lowest arrangement that was found for it, with no symmetry number or entropy of conformers, so values are for one bond. Changes of conformer and of hydrogen bonds, the moves of protons away from an intermediate's centre or within the reactants' and products' complexes, and a metal's uptake of water are all taken to be fast.", "barriers_and_rates": "The barrier is the largest rise in free energy along the path, from the separate reactants, their complex, or any intermediate that is reached before that rise's top. B3LYP-D4, with estimated thermal terms, judges which minima off the path are so reached. But where such a minimum seemed deep enough to raise the barrier, and its way in lay within about 30 kJ/mol of that top, ωB97M-V at 25 °C settles it for all methods. Every method's barrier is along the path that is lowest by ωB97M-V, which needn't be its own lowest. Rates are Eyring's, with no tunnelling or recrossing. The continuum is that of pure water at 25 °C at every temperature, which is a rough stand-in for a hot or concentrated bath, and its own entropy is counted in the energy. Bringing molecules together costs a gas's entropy here, so a barrier from the separate reactants probably grows too fast with temperature, by roughly 15 kJ/mol in 100 K, and these rates give no reliable activation energy."}, "known_errors": "These calculations missed their check against measurements, in every method. On 31 measured rates of molecules in water, ωB97M-V's barriers are 13 kJ/mol (17%) off on average, which is over a hundredfold in rate. It orders 49 of 53 clearly different pairs of molecules' rates rightly, but its differences are about as far off as the measured ones are large. Against 19 etch rates of Si, Ge and their compounds, each taken as one site's barrier, it's 27 kJ/mol (30%) off, and orders only 16 of 21 clear pairs rightly, so it doesn't predict selectivities. Its 22 activation energies are 30 kJ/mol (51%) too low on average. No molecule tested an oxidation, fluoride's attack on Si, or any bond of Si or Ge but Si–O, and nothing tested HfO₂, ZrO₂, a low-k film or any III–V compound but AlN. For Si–Si and Si–H bonds, ωB97M-V's barriers are 4 kJ/mol (5%) off on average against five etch rates of silicon, in baths with no oxidant. In our own tests, three new searches in place of the one, with an earlier and less thorough way of following them up, moved 102 barriers by 4 kJ/mol (6%) on average, 13 of them by over 10, and by at most 26. Converging and vibrating the structures again in a triple-zeta basis on every atom moved 21 smaller cases' barriers by 1.2 kJ/mol (1.4%) on average, and by at most 4. The forces leave out the grid's response. Adding it, on a finer grid, moved 34 structures' free energies by 0.3 kJ/mol on average (0.4% of a typical barrier), and by at most 3.", "separate_reactants": {"about": "The zero of every level is the cluster alone at 1 mol/L, and the etchant together with its waters at 1 mol/L, each in the continuum.", "cluster": {"centre": "Si2", "centre's_charge": 1.28, "centre's_neighbours": [{"atoms": "Si2–H6", "group": "H, which leaves", "length_ang": 1.477, "bond_order": 0.89, "charge": -0.18}, {"atoms": "Si2–O1", "group": "OH", "length_ang": 1.658, "bond_order": 0.75, "charge": -0.91, "hydrogen_bonds_accepted": 0, "angle_from_the_leaving_atom": 104}, {"atoms": "Si2–O3", "group": "OH", "length_ang": 1.658, "bond_order": 0.75, "charge": -0.91, "hydrogen_bonds_accepted": 0, "angle_from_the_leaving_atom": 104}, {"atoms": "Si2–Ge4", "group": "GeH₃", "length_ang": 2.392, "bond_order": 0.92, "charge": 0.14, "angle_from_the_leaving_atom": 115}], "highest_filled_eV": -9.667, "lowest_empty_eV": 0.887}, "etchant_with_its_waters": {"molecules": "HF + 3 H₂O", "highest_filled_eV": -11.694}}, "mechanism": "associative: the centre takes a new group, and the bond breaks afterwards", "lowest_path_found": [{"point": "the reactants' complex", "molecules": "GeSiH₆O₂ + HF + 3 H₂O", "free_energy_at_25_C_kJ_per_mol": {"ωB97M-V": 19.5, "PBE0-D3(BJ)": 15.4, "r²SCAN-D4": 13.4, "LC-ωPBE-D3(BJ)": 20.0, "CCSD(T)": 22.8, "ωB97M-V in C-PCM": 24.0}, "energy_without_thermal_terms_by_ωB97M-V_kJ_per_mol": -37.9, "centre": "Si2", "centre's_charge": 1.26, "centre's_neighbours": [{"atoms": "Si2–H5", "group": "H, which leaves", "length_ang": 1.479, "bond_order": 0.89, "charge": -0.18}, {"atoms": "Si2–O1", "group": "OH", "length_ang": 1.661, "bond_order": 0.74, "charge": -0.9, "hydrogen_bonds_accepted": 1, "angle_from_the_leaving_atom": 106}, {"atoms": "Si2–O3", "group": "OH", "length_ang": 1.649, "bond_order": 0.77, "charge": -0.93, "hydrogen_bonds_accepted": 0, "angle_from_the_leaving_atom": 105}, {"atoms": "Si2–Ge4", "group": "GeH₃", "length_ang": 2.395, "bond_order": 0.92, "charge": 0.14, "angle_from_the_leaving_atom": 114}]}, {"point": "saddle 1", "what": "Between the two ends of its descents, Si2–F6 forms, H15 moves from F6 to O8 and H19 moves from O8 to O7.", "unstable_mode_per_cm": "501i", "that_mode_mostly_changes": ["O7–H19", "O8–H19"], "free_energy_at_25_C_kJ_per_mol": {"ωB97M-V": 50.7, "PBE0-D3(BJ)": 49.9, "r²SCAN-D4": 42.7, "LC-ωPBE-D3(BJ)": 51.2, "CCSD(T)": 64.0, "ωB97M-V in C-PCM": 62.2}, "energy_without_thermal_terms_by_ωB97M-V_kJ_per_mol": -4.0, "centre": "Si2", "centre's_charge": 1.31, "centre's_neighbours": [{"atoms": "Si2–H5", "group": "H, which leaves", "length_ang": 1.482, "bond_order": 0.86, "charge": -0.21}, {"atoms": "Si2–O1", "group": "OH", "length_ang": 1.705, "bond_order": 0.66, "charge": -0.88, "hydrogen_bonds_accepted": 1, "angle_from_the_leaving_atom": 119}, {"atoms": "Si2–O3", "group": "OH", "length_ang": 1.738, "bond_order": 0.61, "charge": -0.96, "hydrogen_bonds_accepted": 0, "angle_from_the_leaving_atom": 92}, {"atoms": "Si2–Ge4", "group": "GeH₃", "length_ang": 2.406, "bond_order": 0.88, "charge": 0.09, "angle_from_the_leaving_atom": 123}, {"atoms": "Si2–F6", "group": "F", "length_ang": 1.903, "bond_order": 0.34, "charge": -0.64, "hydrogen_bonds_accepted": 1, "angle_from_the_leaving_atom": 84}], "other_changing_bonds": [{"atoms": "F6–H15", "length_ang": 1.514, "bond_order": 0.15}, {"atoms": "O7–H19", "length_ang": 1.228, "bond_order": 0.4}, {"atoms": "O8–H19", "length_ang": 1.189, "bond_order": 0.44}], "other_imaginary_modes_counted_as_real_per_cm": ["22i"]}, {"point": "intermediate 1", "what": "an adduct", "molecules": "GeSiH₆O₂F⁻ + H₃O⁺ + 2 H₂O", "free_energy_at_25_C_kJ_per_mol": {"ωB97M-V": 46.5, "PBE0-D3(BJ)": 45.8, "r²SCAN-D4": 41.3, "LC-ωPBE-D3(BJ)": 48.6, "CCSD(T)": 56.4, "ωB97M-V in C-PCM": 53.5}, "energy_without_thermal_terms_by_ωB97M-V_kJ_per_mol": -18.9, "centre": "Si2", "centre's_charge": 1.33, "centre's_neighbours": [{"atoms": "Si2–H5", "group": "H, which leaves", "length_ang": 1.489, "bond_order": 0.85, "charge": -0.23}, {"atoms": "Si2–O1", "group": "OH", "length_ang": 1.724, "bond_order": 0.63, "charge": -0.86, "hydrogen_bonds_accepted": 1, "angle_from_the_leaving_atom": 116}, {"atoms": "Si2–O3", "group": "OH", "length_ang": 1.78, "bond_order": 0.55, "charge": -0.9, "hydrogen_bonds_accepted": 1, "angle_from_the_leaving_atom": 93}, {"atoms": "Si2–Ge4", "group": "GeH₃", "length_ang": 2.405, "bond_order": 0.88, "charge": 0.11, "angle_from_the_leaving_atom": 126}, {"atoms": "Si2–F6", "group": "F", "length_ang": 1.776, "bond_order": 0.43, "charge": -0.68, "hydrogen_bonds_accepted": 0, "angle_from_the_leaving_atom": 88}]}, {"point": "saddle 2", "what": "Between the two ends of its descents, Si2–H5 breaks and H16 moves from O7 to H5.", "unstable_mode_per_cm": "658i", "that_mode_mostly_changes": ["O7–H16", "H5–H16"], "free_energy_at_25_C_kJ_per_mol": {"ωB97M-V": 68.7, "PBE0-D3(BJ)": 60.9, "r²SCAN-D4": 46.0, "LC-ωPBE-D3(BJ)": 72.4, "CCSD(T)": 75.8, "ωB97M-V in C-PCM": 68.7}, "energy_without_thermal_terms_by_ωB97M-V_kJ_per_mol": 12.9, "centre": "Si2", "centre's_charge": 1.49, "centre's_neighbours": [{"atoms": "Si2–H5", "group": "H, which leaves", "length_ang": 1.714, "bond_order": 0.35, "charge": -0.26}, {"atoms": "Si2–O1", "group": "OH", "length_ang": 1.679, "bond_order": 0.7, "charge": -0.88, "hydrogen_bonds_accepted": 1, "angle_from_the_leaving_atom": 86}, {"atoms": "Si2–O3", "group": "OH", "length_ang": 1.68, "bond_order": 0.7, "charge": -0.88, "hydrogen_bonds_accepted": 1, "angle_from_the_leaving_atom": 86}, {"atoms": "Si2–Ge4", "group": "GeH₃", "length_ang": 2.391, "bond_order": 0.88, "charge": 0.15, "angle_from_the_leaving_atom": 82}, {"atoms": "Si2–F6", "group": "F", "length_ang": 1.697, "bond_order": 0.51, "charge": -0.64, "hydrogen_bonds_accepted": 0, "angle_from_the_leaving_atom": 178}], "other_changing_bonds": [{"atoms": "H5–H16", "length_ang": 0.971, "bond_order": 0.42}, {"atoms": "O7–H16", "length_ang": 1.281, "bond_order": 0.38}]}, {"point": "the products' complex", "molecules": "GeSiH₅O₂F + H₂ + 3 H₂O", "free_energy_at_25_C_kJ_per_mol": {"ωB97M-V": -91.3, "PBE0-D3(BJ)": -81.5, "r²SCAN-D4": -92.9, "LC-ωPBE-D3(BJ)": -84.0, "CCSD(T)": -93.2, "ωB97M-V in C-PCM": -94.6}, "energy_without_thermal_terms_by_ωB97M-V_kJ_per_mol": -118.8, "centre": "Si2", "centre's_charge": 1.61, "centre's_neighbours": [{"atoms": "Si2–H5", "group": "H₂, which leaves", "length_ang": 3.696, "bond_order": 0, "charge": 0.0}, {"atoms": "Si2–O1", "group": "OH", "length_ang": 1.629, "bond_order": 0.78, "charge": -0.94, "hydrogen_bonds_accepted": 0}, {"atoms": "Si2–O3", "group": "OH", "length_ang": 1.629, "bond_order": 0.8, "charge": -0.93, "hydrogen_bonds_accepted": 0}, {"atoms": "Si2–Ge4", "group": "GeH₃", "length_ang": 2.377, "bond_order": 0.9, "charge": 0.15}, {"atoms": "Si2–F6", "group": "F", "length_ang": 1.63, "bond_order": 0.59, "charge": -0.6, "hydrogen_bonds_accepted": 0}], "imaginary_modes_counted_as_real_per_cm": ["50i"]}], "barrier": {"at_25_C_kJ_per_mol": {"ωB97M-V": 68.7, "PBE0-D3(BJ)": 60.9, "r²SCAN-D4": 46.0, "LC-ωPBE-D3(BJ)": 72.4, "CCSD(T)": 75.8, "ωB97M-V in C-PCM": 68.7}, "range_over_the_methods_kJ_per_mol": 29.8, "that_range_as_percent_of_ωB97M-V's_barrier": 43, "by_ωB97M-V_it_runs": "from the separate reactants to saddle 2", "its_parts_by_ωB97M-V_kJ_per_mol": {"energy_in_a_vacuum": -12.7, "the_continuum": 25.6, "zero_point_energy": 4.1, "thermal_enthalpy": -1.9, "minus_T_times_entropy": 53.6}, "the_same_rise_by_the_structures'_B3LYP-D4_kJ_per_mol": 74.9}, "rates": [{"celsius": 25, "barrier_by_ωB97M-V_kJ_per_mol": 68.7, "log10_of_the_rate_per_second_with_1_mol_per_L_of_etchant": {"ωB97M-V": 0.8, "PBE0-D3(BJ)": 2.1, "r²SCAN-D4": 4.7, "LC-ωPBE-D3(BJ)": 0.1, "CCSD(T)": -0.5, "ωB97M-V in C-PCM": 0.8}, "log10_of_the_dilute_rate_constant_from_the_separate_reactants_by_ωB97M-V_L_per_mol_s": 0.8}, {"celsius": 80, "barrier_by_ωB97M-V_kJ_per_mol": 79.0, "log10_of_the_rate_per_second_with_1_mol_per_L_of_etchant": {"ωB97M-V": 1.2, "PBE0-D3(BJ)": 2.3, "r²SCAN-D4": 4.5, "LC-ωPBE-D3(BJ)": 0.6, "CCSD(T)": 0.1, "ωB97M-V in C-PCM": 1.2}}], "another_path": {"mechanism": "associative: the centre takes a new group, and the bond breaks afterwards", "points": ["the reactants' complex", {"point": "saddle 3", "what": "Between the two ends of its descents, Si2–F6 forms, H15 moves from F6 to O9, H19 moves from O8 to O1 and H20 moves from O9 to O8.", "unstable_mode_per_cm": "493i", "that_mode_mostly_changes": ["O8–H20", "O9–H20"], "free_energy_at_25_C_kJ_per_mol": {"ωB97M-V": 55.4, "PBE0-D3(BJ)": 55.8, "r²SCAN-D4": 47.4, "LC-ωPBE-D3(BJ)": 57.5, "CCSD(T)": 66.5, "ωB97M-V in C-PCM": 65.3}, "energy_without_thermal_terms_by_ωB97M-V_kJ_per_mol": 5.8, "centre": "Si2", "centre's_charge": 1.31, "centre's_neighbours": [{"atoms": "Si2–H5", "group": "H, which leaves", "length_ang": 1.483, "bond_order": 0.85, "charge": -0.22}, {"atoms": "Si2–O1", "group": "OH", "length_ang": 1.7, "bond_order": 0.67, "charge": -0.87, "hydrogen_bonds_accepted": 1, "angle_from_the_leaving_atom": 118}, {"atoms": "Si2–O3", "group": "OH", "length_ang": 1.747, "bond_order": 0.61, "charge": -0.96, "hydrogen_bonds_accepted": 0, "angle_from_the_leaving_atom": 91}, {"atoms": "Si2–Ge4", "group": "GeH₃", "length_ang": 2.406, "bond_order": 0.88, "charge": 0.1, "angle_from_the_leaving_atom": 124}, {"atoms": "Si2–F6", "group": "F", "length_ang": 1.889, "bond_order": 0.34, "charge": -0.63, "hydrogen_bonds_accepted": 1, "angle_from_the_leaving_atom": 84}], "other_changing_bonds": [{"atoms": "O1–H19", "length_ang": 1.571, "bond_order": 0.16}, {"atoms": "F6–H15", "length_ang": 1.505, "bond_order": 0.16}, {"atoms": "O8–H20", "length_ang": 1.247, "bond_order": 0.39}, {"atoms": "O9–H20", "length_ang": 1.174, "bond_order": 0.45}], "other_imaginary_modes_counted_as_real_per_cm": ["24i"]}, {"point": "intermediate 2", "what": "an adduct", "molecules": "GeSiH₇O₂F + 3 H₂O", "free_energy_at_25_C_kJ_per_mol": {"ωB97M-V": 12.5, "PBE0-D3(BJ)": 17.5, "r²SCAN-D4": 14.8, "LC-ωPBE-D3(BJ)": 15.8, "CCSD(T)": 17.4, "ωB97M-V in C-PCM": 12.5}, "energy_without_thermal_terms_by_ωB97M-V_kJ_per_mol": -44.1, "centre": "Si2", "centre's_charge": 1.3, "centre's_neighbours": [{"atoms": "Si2–H5", "group": "H, which leaves", "length_ang": 1.479, "bond_order": 0.86, "charge": -0.21}, {"atoms": "Si2–O1", "group": "OH", "length_ang": 1.692, "bond_order": 0.69, "charge": -0.88, "hydrogen_bonds_accepted": 1, "angle_from_the_leaving_atom": 117}, {"atoms": "Si2–O3", "group": "OH₂", "length_ang": 1.965, "bond_order": 0.37, "charge": -0.73, "hydrogen_bonds_accepted": 0, "angle_from_the_leaving_atom": 84}, {"atoms": "Si2–Ge4", "group": "GeH₃", "length_ang": 2.396, "bond_order": 0.91, "charge": 0.14, "angle_from_the_leaving_atom": 124}, {"atoms": "Si2–F6", "group": "F", "length_ang": 1.722, "bond_order": 0.48, "charge": -0.66, "hydrogen_bonds_accepted": 0, "angle_from_the_leaving_atom": 93}]}, {"point": "saddle 4", "what": "Between the two ends of its descents, Si2–H5 breaks, H16 moves from O3 to O7, H18 moves from O8 to H5 and H19 moves from O7 to O8.", "unstable_mode_per_cm": "906i", "that_mode_mostly_changes": ["H5–H18", "O8–H18"], "free_energy_at_25_C_kJ_per_mol": {"ωB97M-V": 71.6, "PBE0-D3(BJ)": 65.9, "r²SCAN-D4": 51.1, "LC-ωPBE-D3(BJ)": 74.5, "CCSD(T)": 79.9, "ωB97M-V in C-PCM": 75.9}, "energy_without_thermal_terms_by_ωB97M-V_kJ_per_mol": 25.1, "centre": "Si2", "centre's_charge": 1.47, "centre's_neighbours": [{"atoms": "Si2–H5", "group": "H, which leaves", "length_ang": 1.675, "bond_order": 0.41, "charge": -0.29}, {"atoms": "Si2–O1", "group": "OH", "length_ang": 1.678, "bond_order": 0.71, "charge": -0.92, "hydrogen_bonds_accepted": 0, "angle_from_the_leaving_atom": 86}, {"atoms": "Si2–O3", "group": "OH", "length_ang": 1.676, "bond_order": 0.7, "charge": -0.89, "hydrogen_bonds_accepted": 1, "angle_from_the_leaving_atom": 88}, {"atoms": "Si2–Ge4", "group": "GeH₃", "length_ang": 2.396, "bond_order": 0.86, "charge": 0.12, "angle_from_the_leaving_atom": 83}, {"atoms": "Si2–F6", "group": "F", "length_ang": 1.711, "bond_order": 0.49, "charge": -0.65, "hydrogen_bonds_accepted": 0, "angle_from_the_leaving_atom": 177}], "other_changing_bonds": [{"atoms": "H5–H18", "length_ang": 1.033, "bond_order": 0.34}, {"atoms": "O7–H19", "length_ang": 1.563, "bond_order": 0.18}, {"atoms": "O8–H18", "length_ang": 1.192, "bond_order": 0.46}, {"atoms": "O8–H19", "length_ang": 1.025, "bond_order": 0.66}], "other_imaginary_modes_counted_as_real_per_cm": ["111i"]}, "the products' complex"], "barrier_at_25_C_kJ_per_mol": {"ωB97M-V": 71.6, "PBE0-D3(BJ)": 65.9, "r²SCAN-D4": 51.1, "LC-ωPBE-D3(BJ)": 74.5, "CCSD(T)": 79.9, "ωB97M-V in C-PCM": 75.9}}, "net_reaction": {"about": "That bond's reaction with the neutral reagent, between separate molecules in the continuum with no explicit water, each at 1 mol/L but for water, which is pure. Against eight measured equilibria, ωB97M-V's net reactions are 28 kJ/mol (109%) too favourable for the four in which HF replaces a borate's OH, and 6 (47%) off on average for the rest. Against the NBS tables (Wagman et al., J. Phys. Chem. Ref. Data 11, Suppl. 2, 1982), ωB97M-V in SMD hydrates a lone HF 14 kJ/mol (43%) too weakly, and a water 4 kJ/mol (16%) too strongly, which by itself makes the side with HF too high.", "smiles": "F + O[SiH](O)[GeH3] >> O[Si](O)(F)[GeH3] + [H][H]", "free_energy_at_25_C_kJ_per_mol": {"ωB97M-V": -126.3, "PBE0-D3(BJ)": -116.8, "r²SCAN-D4": -133.7, "LC-ωPBE-D3(BJ)": -120.7, "CCSD(T)": -124.4, "ωB97M-V in C-PCM": -130.4}, "energy_without_thermal_terms_by_ωB97M-V_kJ_per_mol": -122.1}, "starts_in_the_search": 9347, "doubts": ["Some of these results are doubtful; see the notes after them."], "series": ["Si–H, with OH or GeH₃ on the centre, in which what changes is the number of GeH₃ groups on the centre", "Si(GeH₃)–H, with H or OH on the centre, in which what changes is the number of OH groups on the centre", "Si(GeH₃)(OH)₂–H with each etchant"], "structures_ang": {"the separate cluster": ["O -0.442 -1.701 1.087", "Si 0.398 -0.875 -0.080", "O 1.960 -0.558 0.377", "Ge -0.744 1.148 -0.652", "H -0.823 -1.207 1.831", "H 0.532 -1.844 -1.187", "H 2.138 0.203 0.952", "H -0.826 2.081 0.575", "H -0.011 1.902 -1.780", "H -2.182 0.850 -1.123"], "the reactants' complex": ["O -1.487 -0.506 0.027", "Si -1.421 1.124 -0.283", "O -0.642 1.946 0.916", "Ge -0.360 1.474 -2.402", "H -2.815 1.615 -0.226", "F 1.962 1.325 1.193", "O 1.719 -1.029 1.408", "O 0.674 -1.847 -0.998", "O -0.695 -1.338 2.593", "H -0.894 -0.671 3.269", "H 0.326 1.796 1.029", "H -0.227 2.978 -2.719", "H 1.058 0.862 -2.411", "H -1.160 0.816 -3.546", "H 1.875 0.267 1.288", "H 1.466 -1.375 0.517", "H 0.896 -1.162 1.955", "H 1.012 -1.403 -1.793", "H 0.631 -2.791 -1.223", "H -0.774 -1.062 -0.374", "H -1.147 -1.020 1.780"], "saddle 1": ["O 0.910 1.720 -0.161", "Si 0.466 1.264 1.421", "O -0.618 2.604 1.641", "Ge -1.235 -0.427 1.611", "H 1.306 1.691 2.563", "F 1.737 -0.143 1.255", "O -0.108 -1.516 -2.128", "O 1.715 -1.878 -0.583", "O -1.006 0.923 -1.946", "H 1.636 1.192 -0.526", "H -1.381 2.631 1.044", "H -0.879 -1.831 1.065", "H -1.653 -0.646 3.090", "H -2.539 0.002 0.884", "H 1.708 -1.195 0.167", "H 0.217 -1.637 -3.035", "H -0.475 -0.569 -2.070", "H 1.595 -2.749 -0.169", "H 0.815 -1.685 -1.336", "H -1.853 0.925 -1.473", "H -0.357 1.324 -1.314"], "intermediate 1": ["O -0.764 -1.390 -1.192", "Si 0.578 -0.483 -1.784", "O -0.399 1.003 -1.869", "Ge 2.043 0.522 -0.164", "H 0.792 -0.509 -3.257", "F 1.581 -1.943 -1.659", "O -1.619 1.929 0.278", "O -1.858 -0.501 0.956", "O -0.097 -1.096 2.762", "H -0.549 -2.329 -1.071", "H 0.768 -0.835 2.401", "H 3.480 0.722 -0.715", "H 1.608 1.903 0.391", "H 2.230 -0.392 1.080", "H -1.041 1.009 -2.596", "H -1.121 1.671 -0.558", "H -0.979 2.416 0.821", "H -1.467 -0.906 0.095", "H -1.807 0.524 0.794", "H -0.188 -0.594 3.589", "H -1.193 -0.720 1.697"], "saddle 2": ["O -0.716 -0.385 -1.413", "Si 0.836 -0.564 -0.797", "O 0.980 -1.340 0.687", "Ge 2.624 0.790 -1.626", "H 0.515 0.853 0.112", "F 1.194 -1.947 -1.713", "O -1.136 1.271 1.586", "O -2.967 0.685 -0.252", "O -0.639 -0.994 2.888", "H -0.945 -1.032 -2.099", "H -1.081 0.465 2.179", "H 3.522 0.118 -2.691", "H 3.531 1.223 -0.451", "H 2.049 2.086 -2.243", "H 1.288 -2.258 0.621", "H -0.196 1.025 0.752", "H -1.939 1.132 1.004", "H -3.291 1.440 -0.767", "H -2.220 0.311 -0.779", "H -1.357 -1.646 2.869", "H -0.051 -1.234 2.132"], "the products' complex": ["O -1.287 0.762 -0.566", "Si -0.629 -0.443 -1.442", "O 0.783 -0.985 -0.837", "Ge -2.063 -2.301 -1.817", "H 0.759 2.955 -1.003", "F -0.340 0.270 -2.878", "O 1.156 0.463 2.810", "O -1.463 0.429 2.058", "O 2.433 0.799 0.352", "H -1.383 0.634 0.424", "H 1.422 -0.343 -0.429", "H -1.389 -3.353 -2.719", "H -3.369 -1.840 -2.492", "H -2.418 -2.964 -0.471", "H -0.524 0.394 2.375", "H 1.666 0.574 1.976", "H 1.460 -0.382 3.178", "H -1.839 -0.438 2.276", "H 1.335 3.451 -1.061", "H 3.388 0.633 0.291", "H 2.301 1.684 -0.027"], "saddle 3": ["O 0.270 -0.843 0.754", "Si 1.036 -0.671 -0.753", "O 2.602 -0.181 -0.152", "Ge 0.558 1.370 -1.936", "H 1.633 -1.877 -1.376", "F -0.565 -1.319 -1.517", "O 1.660 -0.309 3.070", "O -2.141 -0.065 1.272", "O -2.840 -0.387 -1.013", "H 0.842 -0.644 1.535", "H 2.637 0.691 0.268", "H 1.348 2.593 -1.395", "H -0.937 1.783 -1.916", "H 0.933 1.272 -3.439", "H -1.952 -0.768 -1.329", "H 1.607 0.637 3.282", "H 2.610 -0.478 2.966", "H -2.571 -0.695 1.874", "H -1.182 -0.386 1.141", "H -2.603 -0.196 0.121", "H -2.944 0.473 -1.458"], "intermediate 2": ["O -0.690 -1.389 0.562", "Si 0.479 -1.274 -0.655", "O -0.312 0.463 -1.122", "Ge 2.548 -0.183 -0.135", "H 0.073 -1.662 -2.023", "F 1.148 -2.822 -0.309", "O -0.169 2.375 0.696", "O -2.843 0.320 -1.957", "O -0.704 0.498 2.583", "H 0.032 0.287 3.178", "H -1.262 0.413 -1.433", "H 3.702 -0.769 -0.984", "H 2.566 1.349 -0.340", "H 2.918 -0.449 1.344", "H 0.759 2.652 0.744", "H -0.309 1.794 1.488", "H -0.258 1.215 -0.453", "H -3.385 -0.179 -1.324", "H -2.921 -0.175 -2.788", "H -0.670 -2.244 1.021", "H -0.702 -0.221 1.907"], "saddle 4": ["O -1.158 -1.682 -0.636", "Si 0.217 -0.721 -0.581", "O 0.027 0.874 -0.104", "Ge 2.400 -1.707 -0.626", "H 0.288 -1.127 1.043", "F 0.188 -0.366 -2.255", "O -1.657 1.617 1.870", "O -1.185 -0.775 2.671", "O 0.042 2.844 -2.003", "H 0.368 2.537 -2.864", "H 0.057 1.547 -0.829", "H 3.119 -1.730 -1.999", "H 2.331 -3.173 -0.130", "H 3.339 -0.971 0.362", "H -2.544 1.776 1.511", "H -1.074 1.450 1.082", "H -1.945 -1.370 2.540", "H -0.417 -0.989 1.784", "H -1.505 0.175 2.454", "H -1.531 -1.782 -1.525", "H 0.638 3.572 -1.764"]}, "notes_on_the_results": {"doubts": ["For saddle 4: a further imaginary mode of 111i cm⁻¹ remained, though it was pushed along that mode and relaxed again."]}, "run_times": ["search by a learned potential (OrbMol-v2) plus a model of solvation, 2 runs (11 to 21 atoms): 238 to 967 s each on 16 vCPUs (AMD EPYC).", "convergence of saddles, with the descents to their ends, by B3LYP-D4 in C-PCM water, in PySCF, 5 runs (21 atoms): 560 to 773 s each on 8 vCPUs (AMD EPYC, Intel Xeon).", "relaxation of the lowest candidates by B3LYP-D4 in C-PCM water, in PySCF, 5 runs (21 atoms): 110 to 648 s each on 8 vCPUs (AMD EPYC, Intel Xeon).", "vibrations by B3LYP-D4 in C-PCM water, in PySCF, 9 runs (21 atoms): 376 to 591 s each on 16 vCPUs (AMD EPYC, Intel Xeon).", "search by a learned potential (OrbMol-v2) plus a model of solvation, 4 runs (2 to 10 atoms): 11 to 236 s each on 4 vCPUs (AMD EPYC).", "relaxation of the lowest candidates by B3LYP-D4 in C-PCM water, in PySCF, 5 runs (2 to 11 atoms): 12 to 122 s each on 4 vCPUs (AMD EPYC, Intel Xeon).", "vibrations by B3LYP-D4 in C-PCM water, in PySCF, 5 runs (2 to 11 atoms): 4 to 152 s each on 4 vCPUs (AMD EPYC, Intel Xeon).", "def2-TZVPD single points in PySCF, in four functionals in SMD water, and in ωB97M-V also in C-PCM and a vacuum, 13 runs (2 to 21 atoms): 5 to 499 s each on 4 vCPUs (AMD EPYC, Intel Xeon)."]}